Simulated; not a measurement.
{"subject": "A step of wet etching: the Ge–O bond of Ge(OH)₃–OGe(OH)₃, attacked in water by HF, with 1 further water molecule", "context": "The cluster is a free molecule that stands for one site of GeO₂, with no lattice to hold it. The etchant is met in dilute HF. Clusters and etchants are crossed systematically, so this needn't be a workable etch, and one step's rate isn't a film's etch rate.", "cluster_smiles": "[OH][Ge]([OH])([OH])[O:2][Ge:1]([OH])([OH])[OH]", "etchant_smiles": "[FH:3]", "numbered_atoms": "1 is the centre, 2 leaves it, and 3 or an atom like it attacks. Protons on N, O, S and halogens are free to move, so the names are of the starting forms.", "total_charge": 0, "method": {"search": "A learned potential (OrbMol-v2), with a correction for the solvent that we fitted to DFT, searched at random for the complexes, intermediates and saddles, with protons passing directly or by way of the other molecules. It kept only paths on which the named etchant breaks the named bond, though a water may bind the centre too, and which leave the cluster's other bonds whole. So an attack by another of the molecules, on another bond or on a capping group may be faster. Most of that search ran on a quicker network that we taught to copy the potential, which then refined the lowest. All structures are closed shells, so no path by way of radicals, or of the solid's own electrons and holes, was searched.", "structures_and_vibrations": "B3LYP-D4 in PySCF, in a C-PCM continuum of water with SMD's radii (but at least 2 Å for metals), then converged the lowest candidates, followed each saddle downhill to both its ends by relaxations in short steps, and gave the vibrations, by differences of its forces. Its basis is def2-SVP on H to F, and def2-TZVP on heavier atoms without the main groups' f functions, with diffuse functions on N, chalcogens and halogens. Every structure, vibration and energy here is from DFT or beyond. ", "energies": "Final energies are single points by PySCF, in the def2-TZVPD basis with density fitting, in SMD's continuum of water at 25 °C, with SMD18's radii for Br and I and at least 2 Å for each metal. Elements past Kr have def2's scalar-relativistic core potentials, and there is no other relativity, no spin–orbit coupling and no counterpoise correction. The second continuum is C-PCM, with 1.2 times the van der Waals radii (1.32 Å for H, and at least 2.4 Å for metals) and no surface tensions. The values in a vacuum are on the same structures. There most ions with two or more negative charges don't bind their last electrons, which only the basis holds in. CCSD(T) is a composite estimate of its basis limit in a vacuum, with ωB97M-V's solvation energy added: Hartree–Fock in quadruple zeta, MP2's correlation extrapolated from triple and quadruple zeta (both by PySCF), and Psi4's DLPNO-CCSD(T) less its local MP2 in triple zeta, with its normal cut-offs, but for a tight one on pairs and looser ones on triples. The bases are jun-cc-pV(n+d)Z for H, B to F and Al to Cl, cc-pwCVnZ for the d block, and aug-cc-pwCVnZ less its highest diffuse shell for the heavier p block, with core potentials from Cu on. The d block's outer cores and the heavier p block's d shells are correlated, and other cores are frozen. On 14 small reactions of ours, the local approximation was 0.014 eV (0.6% of their mean size) from canonical CCSD(T) on average, and at most 0.04 eV (3%), and bound every complex a little too weakly.", "charges_and_bond_orders": "Charges, Wiberg's bond orders (both in intrinsic atomic orbitals) and frontier levels are ωB97M-V's in SMD. Atoms are numbered by their lines in that point's own structure, and angles are in degrees.", "free_energies": "A free energy adds to each method's energy the zero-point and thermal terms of a rigid rotor and harmonic oscillator, with Grimme's free-rotor entropy for soft modes, at 1 mol/L. Each state is the lowest arrangement that was found for it, with no symmetry number or entropy of conformers, so values are for one bond. Changes of conformer and of hydrogen bonds, the moves of protons away from an intermediate's centre or within the reactants' and products' complexes, and a metal's uptake of water are all taken to be fast.", "barriers_and_rates": "The barrier is the largest rise in free energy along the path, from the separate reactants, their complex, or any intermediate that is reached before that rise's top. B3LYP-D4, with estimated thermal terms, judges which minima off the path are so reached. But where such a minimum seemed deep enough to raise the barrier, and its way in lay within about 30 kJ/mol of that top, ωB97M-V at 25 °C settles it for all methods. Every method's barrier is along the path that is lowest by ωB97M-V, which needn't be its own lowest. Rates are Eyring's, with no tunnelling or recrossing. The continuum is that of pure water at 25 °C at every temperature, which is a rough stand-in for a hot or concentrated bath, and its own entropy is counted in the energy. Bringing molecules together costs a gas's entropy here, so a barrier from the separate reactants probably grows too fast with temperature, by roughly 15 kJ/mol in 100 K, and these rates give no reliable activation energy."}, "known_errors": "These calculations missed their check against measurements, in every method. On 31 measured rates of molecules in water, ωB97M-V's barriers are 13 kJ/mol (17%) off on average, which is over a hundredfold in rate. It orders 49 of 53 clearly different pairs of molecules' rates rightly, but its differences are about as far off as the measured ones are large. Against 19 etch rates of Si, Ge and their compounds, each taken as one site's barrier, it's 27 kJ/mol (30%) off, and orders only 16 of 21 clear pairs rightly, so it doesn't predict selectivities. Its 22 activation energies are 30 kJ/mol (51%) too low on average. No molecule tested an oxidation, fluoride's attack on Si, or any bond of Si or Ge but Si–O, and nothing tested HfO₂, ZrO₂, a low-k film or any III–V compound but AlN. In our own tests, three new searches in place of the one, with an earlier and less thorough way of following them up, moved 102 barriers by 4 kJ/mol (6%) on average, 13 of them by over 10, and by at most 26. Converging and vibrating the structures again in a triple-zeta basis on every atom moved 21 smaller cases' barriers by 1.2 kJ/mol (1.4%) on average, and by at most 4. The forces leave out the grid's response. Adding it, on a finer grid, moved 34 structures' free energies by 0.3 kJ/mol on average (0.4% of a typical barrier), and by at most 3.", "separate_reactants": {"about": "The zero of every level is the cluster alone at 1 mol/L, and the etchant together with its waters at 1 mol/L, each in the continuum.", "cluster": {"centre": "Ge6", "centre's_charge": 1.8, "centre's_neighbours": [{"atoms": "Ge6–O5", "group": "O(Ge), which leaves", "length_ang": 1.78, "bond_order": 0.73, "charge": -0.94, "hydrogen_bonds_accepted": 0}, {"atoms": "Ge6–O7", "group": "OH", "length_ang": 1.769, "bond_order": 0.79, "charge": -0.87, "hydrogen_bonds_accepted": 0, "angle_from_the_leaving_atom": 110}, {"atoms": "Ge6–O8", "group": "OH", "length_ang": 1.774, "bond_order": 0.78, "charge": -0.88, "hydrogen_bonds_accepted": 0, "angle_from_the_leaving_atom": 110}, {"atoms": "Ge6–O9", "group": "OH", "length_ang": 1.768, "bond_order": 0.79, "charge": -0.87, "hydrogen_bonds_accepted": 0, "angle_from_the_leaving_atom": 111}], "highest_filled_eV": -11.494, "lowest_empty_eV": 0.254}, "etchant_with_its_waters": {"molecules": "HF + H₂O", "highest_filled_eV": -12.33}}, "mechanism": "associative: the centre takes a new group, and the bond breaks afterwards", "lowest_path_found": [{"point": "the reactants' complex", "molecules": "Ge₂H₆O₇ + HF + H₂O", "free_energy_at_25_C_kJ_per_mol": {"ωB97M-V": 16.3, "PBE0-D3(BJ)": 11.2, "r²SCAN-D4": 4.8, "LC-ωPBE-D3(BJ)": 18.1, "ωB97M-V in C-PCM": 29.3}, "energy_without_thermal_terms_by_ωB97M-V_kJ_per_mol": -41.4, "centre": "Ge6", "centre's_charge": 1.8, "centre's_neighbours": [{"atoms": "Ge6–O5", "group": "O(Ge), which leaves", "length_ang": 1.771, "bond_order": 0.75, "charge": -0.93, "hydrogen_bonds_accepted": 0}, {"atoms": "Ge6–O7", "group": "OH", "length_ang": 1.79, "bond_order": 0.73, "charge": -0.84, "hydrogen_bonds_accepted": 1, "angle_from_the_leaving_atom": 110}, {"atoms": "Ge6–O8", "group": "OH", "length_ang": 1.764, "bond_order": 0.81, "charge": -0.85, "hydrogen_bonds_accepted": 0, "angle_from_the_leaving_atom": 103}, {"atoms": "Ge6–O9", "group": "OH", "length_ang": 1.765, "bond_order": 0.8, "charge": -0.88, "hydrogen_bonds_accepted": 0, "angle_from_the_leaving_atom": 113}]}, {"point": "saddle 1", "what": "Between the two ends of its descents, Ge6–F10 forms and H19 moves from F10 to O11.", "unstable_mode_per_cm": "162i", "that_mode_mostly_changes": ["F10–H19", "Ge6–F10", "O11–H19"], "free_energy_at_25_C_kJ_per_mol": {"ωB97M-V": 35.3, "PBE0-D3(BJ)": 37.5, "r²SCAN-D4": 24.7, "LC-ωPBE-D3(BJ)": 40.2, "ωB97M-V in C-PCM": 38.1}, "energy_without_thermal_terms_by_ωB97M-V_kJ_per_mol": -19.3, "centre": "Ge6", "centre's_charge": 1.75, "centre's_neighbours": [{"atoms": "Ge6–O5", "group": "O(Ge), which leaves", "length_ang": 1.794, "bond_order": 0.69, "charge": -0.94, "hydrogen_bonds_accepted": 0}, {"atoms": "Ge6–O7", "group": "OH", "length_ang": 1.779, "bond_order": 0.77, "charge": -0.87, "hydrogen_bonds_accepted": 0, "angle_from_the_leaving_atom": 118}, {"atoms": "Ge6–O8", "group": "OH", "length_ang": 1.774, "bond_order": 0.78, "charge": -0.86, "hydrogen_bonds_accepted": 0, "angle_from_the_leaving_atom": 113}, {"atoms": "Ge6–O9", "group": "OH", "length_ang": 1.814, "bond_order": 0.69, "charge": -0.88, "hydrogen_bonds_accepted": 1, "angle_from_the_leaving_atom": 101}, {"atoms": "Ge6–F10", "group": "F", "length_ang": 2.287, "bond_order": 0.2, "charge": -0.59, "hydrogen_bonds_accepted": 1, "angle_from_the_leaving_atom": 81}], "other_changing_bonds": [{"atoms": "F10–H19", "length_ang": 1.193, "bond_order": 0.36}, {"atoms": "O11–H19", "length_ang": 1.163, "bond_order": 0.46}]}, {"point": "intermediate 1", "what": "an adduct", "molecules": "Ge₂H₆O₇F⁻ + H₃O⁺", "free_energy_at_25_C_kJ_per_mol": {"ωB97M-V": 24.5, "PBE0-D3(BJ)": 25.5, "r²SCAN-D4": 11.8, "LC-ωPBE-D3(BJ)": 28.5, "ωB97M-V in C-PCM": 26.9}, "energy_without_thermal_terms_by_ωB97M-V_kJ_per_mol": -37.8, "centre": "Ge6", "centre's_charge": 1.77, "centre's_neighbours": [{"atoms": "Ge6–O5", "group": "O(Ge), which leaves", "length_ang": 1.857, "bond_order": 0.59, "charge": -0.96, "hydrogen_bonds_accepted": 0}, {"atoms": "Ge6–O7", "group": "OH", "length_ang": 1.838, "bond_order": 0.62, "charge": -0.79, "hydrogen_bonds_accepted": 1, "angle_from_the_leaving_atom": 90}, {"atoms": "Ge6–O8", "group": "OH", "length_ang": 1.796, "bond_order": 0.74, "charge": -0.88, "hydrogen_bonds_accepted": 0, "angle_from_the_leaving_atom": 90}, {"atoms": "Ge6–O9", "group": "OH", "length_ang": 1.81, "bond_order": 0.7, "charge": -0.86, "hydrogen_bonds_accepted": 1, "angle_from_the_leaving_atom": 93}, {"atoms": "Ge6–F10", "group": "F", "length_ang": 1.881, "bond_order": 0.47, "charge": -0.66, "hydrogen_bonds_accepted": 0, "angle_from_the_leaving_atom": 177}]}, {"point": "saddle 2", "what": "Between the two ends of its descents, H19 moves from O11 to O7.", "unstable_mode_per_cm": "466i", "that_mode_mostly_changes": ["O11–H19", "O7–H19"], "free_energy_at_25_C_kJ_per_mol": {"ωB97M-V": 16.7, "PBE0-D3(BJ)": 16.5, "r²SCAN-D4": 2.7, "LC-ωPBE-D3(BJ)": 19.8, "ωB97M-V in C-PCM": 15.9}, "energy_without_thermal_terms_by_ωB97M-V_kJ_per_mol": -37.2, "note": "By ωB97M-V, with the thermal terms, it lies under a neighbouring minimum, and so is no barrier from that side.", "centre": "Ge6", "centre's_charge": 1.79, "centre's_neighbours": [{"atoms": "Ge6–O5", "group": "O(Ge), which leaves", "length_ang": 1.856, "bond_order": 0.59, "charge": -0.97, "hydrogen_bonds_accepted": 0}, {"atoms": "Ge6–O7", "group": "OH₂", "length_ang": 1.867, "bond_order": 0.56, "charge": -0.73, "hydrogen_bonds_accepted": 0, "angle_from_the_leaving_atom": 89}, {"atoms": "Ge6–O8", "group": "OH", "length_ang": 1.806, "bond_order": 0.71, "charge": -0.85, "hydrogen_bonds_accepted": 1, "angle_from_the_leaving_atom": 93}, {"atoms": "Ge6–O9", "group": "OH", "length_ang": 1.792, "bond_order": 0.75, "charge": -0.88, "hydrogen_bonds_accepted": 0, "angle_from_the_leaving_atom": 93}, {"atoms": "Ge6–F10", "group": "F", "length_ang": 1.855, "bond_order": 0.49, "charge": -0.65, "hydrogen_bonds_accepted": 0, "angle_from_the_leaving_atom": 175}], "other_changing_bonds": [{"atoms": "O7–H19", "length_ang": 1.191, "bond_order": 0.43}, {"atoms": "O11–H19", "length_ang": 1.221, "bond_order": 0.4}]}, {"point": "intermediate 2", "what": "an adduct", "molecules": "Ge₂H₇O₇F + H₂O", "free_energy_at_25_C_kJ_per_mol": {"ωB97M-V": 4.3, "PBE0-D3(BJ)": 10.9, "r²SCAN-D4": -0.6, "LC-ωPBE-D3(BJ)": 12.0, "ωB97M-V in C-PCM": 6.7}, "energy_without_thermal_terms_by_ωB97M-V_kJ_per_mol": -57.9, "centre": "Ge6", "centre's_charge": 1.78, "centre's_neighbours": [{"atoms": "Ge6–O5", "group": "O(Ge), which leaves", "length_ang": 1.789, "bond_order": 0.71, "charge": -0.94, "hydrogen_bonds_accepted": 0}, {"atoms": "Ge6–O7", "group": "OH₂", "length_ang": 2.066, "bond_order": 0.35, "charge": -0.69, "hydrogen_bonds_accepted": 0, "angle_from_the_leaving_atom": 92}, {"atoms": "Ge6–O8", "group": "OH", "length_ang": 1.786, "bond_order": 0.76, "charge": -0.87, "hydrogen_bonds_accepted": 0, "angle_from_the_leaving_atom": 118}, {"atoms": "Ge6–O9", "group": "OH", "length_ang": 1.786, "bond_order": 0.75, "charge": -0.88, "hydrogen_bonds_accepted": 0, "angle_from_the_leaving_atom": 117}, {"atoms": "Ge6–F10", "group": "F", "length_ang": 1.829, "bond_order": 0.53, "charge": -0.63, "hydrogen_bonds_accepted": 0, "angle_from_the_leaving_atom": 93}]}, {"point": "saddle 3", "what": "Between the two ends of its descents, H19 moves from O11 to O5 and H20 moves from O7 to O11.", "unstable_mode_per_cm": "524i", "that_mode_mostly_changes": ["O7–H20", "O11–H20"], "free_energy_at_25_C_kJ_per_mol": {"ωB97M-V": 34.7, "PBE0-D3(BJ)": 35.3, "r²SCAN-D4": 20.1, "LC-ωPBE-D3(BJ)": 37.6, "ωB97M-V in C-PCM": 36.3}, "energy_without_thermal_terms_by_ωB97M-V_kJ_per_mol": -18.4, "centre": "Ge6", "centre's_charge": 1.78, "centre's_neighbours": [{"atoms": "Ge6–O5", "group": "O(Ge), which leaves", "length_ang": 1.886, "bond_order": 0.56, "charge": -0.95, "hydrogen_bonds_accepted": 1}, {"atoms": "Ge6–O7", "group": "OH", "length_ang": 1.855, "bond_order": 0.59, "charge": -0.75, "hydrogen_bonds_accepted": 1, "angle_from_the_leaving_atom": 87}, {"atoms": "Ge6–O8", "group": "OH", "length_ang": 1.804, "bond_order": 0.71, "charge": -0.85, "hydrogen_bonds_accepted": 1, "angle_from_the_leaving_atom": 92}, {"atoms": "Ge6–O9", "group": "OH", "length_ang": 1.794, "bond_order": 0.74, "charge": -0.88, "hydrogen_bonds_accepted": 0, "angle_from_the_leaving_atom": 94}, {"atoms": "Ge6–F10", "group": "F", "length_ang": 1.847, "bond_order": 0.5, "charge": -0.64, "hydrogen_bonds_accepted": 0, "angle_from_the_leaving_atom": 174}], "other_changing_bonds": [{"atoms": "O5–H19", "length_ang": 1.726, "bond_order": 0.1}, {"atoms": "O7–H20", "length_ang": 1.259, "bond_order": 0.37}, {"atoms": "O11–H20", "length_ang": 1.163, "bond_order": 0.46}]}, {"point": "intermediate 3", "what": "an adduct", "molecules": "Ge₂H₇O₇F + H₂O", "free_energy_at_25_C_kJ_per_mol": {"ωB97M-V": 10.3, "PBE0-D3(BJ)": 16.3, "r²SCAN-D4": 4.3, "LC-ωPBE-D3(BJ)": 17.2, "ωB97M-V in C-PCM": 5.6}, "energy_without_thermal_terms_by_ωB97M-V_kJ_per_mol": -45.0, "centre": "Ge6", "centre's_charge": 1.78, "centre's_neighbours": [{"atoms": "Ge6–O5", "group": "OH(Ge), which leaves", "length_ang": 2.027, "bond_order": 0.38, "charge": -0.8, "hydrogen_bonds_accepted": 0}, {"atoms": "Ge6–O7", "group": "OH", "length_ang": 1.783, "bond_order": 0.76, "charge": -0.87, "hydrogen_bonds_accepted": 0, "angle_from_the_leaving_atom": 85}, {"atoms": "Ge6–O8", "group": "OH", "length_ang": 1.798, "bond_order": 0.72, "charge": -0.85, "hydrogen_bonds_accepted": 1, "angle_from_the_leaving_atom": 85}, {"atoms": "Ge6–O9", "group": "OH", "length_ang": 1.799, "bond_order": 0.72, "charge": -0.85, "hydrogen_bonds_accepted": 1, "angle_from_the_leaving_atom": 86}, {"atoms": "Ge6–F10", "group": "F", "length_ang": 1.832, "bond_order": 0.53, "charge": -0.63, "hydrogen_bonds_accepted": 0, "angle_from_the_leaving_atom": 179}]}, {"point": "saddle 4", "what": "Between the two ends of its descents, Ge6–O5 breaks.", "unstable_mode_per_cm": "69i", "that_mode_mostly_changes": ["O5–Ge6"], "free_energy_at_25_C_kJ_per_mol": {"ωB97M-V": 15.5, "PBE0-D3(BJ)": 22.3, "r²SCAN-D4": 13.6, "LC-ωPBE-D3(BJ)": 23.5, "ωB97M-V in C-PCM": 11.9}, "energy_without_thermal_terms_by_ωB97M-V_kJ_per_mol": -38.8, "centre": "Ge6", "centre's_charge": 1.82, "centre's_neighbours": [{"atoms": "Ge6–O5", "group": "OH(Ge), which leaves", "length_ang": 2.639, "bond_order": 0.11, "charge": -0.84, "hydrogen_bonds_accepted": 0}, {"atoms": "Ge6–O7", "group": "OH", "length_ang": 1.765, "bond_order": 0.79, "charge": -0.86, "hydrogen_bonds_accepted": 0, "angle_from_the_leaving_atom": 75}, {"atoms": "Ge6–O8", "group": "OH", "length_ang": 1.758, "bond_order": 0.82, "charge": -0.87, "hydrogen_bonds_accepted": 0, "angle_from_the_leaving_atom": 86}, {"atoms": "Ge6–O9", "group": "OH", "length_ang": 1.779, "bond_order": 0.74, "charge": -0.84, "hydrogen_bonds_accepted": 1, "angle_from_the_leaving_atom": 77}, {"atoms": "Ge6–F10", "group": "F", "length_ang": 1.772, "bond_order": 0.6, "charge": -0.59, "hydrogen_bonds_accepted": 0, "angle_from_the_leaving_atom": 174}]}, {"point": "the products' complex", "molecules": "GeH₅O₄F + GeH₄O₄", "free_energy_at_25_C_kJ_per_mol": {"ωB97M-V": 7.5, "PBE0-D3(BJ)": 10.8, "r²SCAN-D4": -0.1, "LC-ωPBE-D3(BJ)": 14.0, "ωB97M-V in C-PCM": 14.4}, "energy_without_thermal_terms_by_ωB97M-V_kJ_per_mol": -60.0, "centre": "Ge6", "centre's_charge": 1.79, "centre's_neighbours": [{"atoms": "Ge6–O5", "group": "OH(Ge), which leaves", "length_ang": 3.956, "bond_order": 0, "charge": -0.88, "hydrogen_bonds_accepted": 0}, {"atoms": "Ge6–O7", "group": "OH", "length_ang": 1.784, "bond_order": 0.76, "charge": -0.87, "hydrogen_bonds_accepted": 0}, {"atoms": "Ge6–O8", "group": "OH", "length_ang": 1.796, "bond_order": 0.72, "charge": -0.84, "hydrogen_bonds_accepted": 1}, {"atoms": "Ge6–O9", "group": "OH", "length_ang": 1.798, "bond_order": 0.71, "charge": -0.84, "hydrogen_bonds_accepted": 1}, {"atoms": "Ge6–F10", "group": "F", "length_ang": 1.835, "bond_order": 0.52, "charge": -0.63, "hydrogen_bonds_accepted": 0}, {"atoms": "Ge6–O11", "group": "OH₂", "length_ang": 2.023, "bond_order": 0.38, "charge": -0.68, "hydrogen_bonds_accepted": 0}]}], "barrier": {"at_25_C_kJ_per_mol": {"ωB97M-V": 35.3, "PBE0-D3(BJ)": 37.5, "r²SCAN-D4": 24.7, "LC-ωPBE-D3(BJ)": 40.2, "ωB97M-V in C-PCM": 38.1}, "range_over_the_methods_kJ_per_mol": 15.5, "that_range_as_percent_of_ωB97M-V's_barrier": 44, "by_ωB97M-V_it_runs": "from the separate reactants to saddle 1", "its_parts_by_ωB97M-V_kJ_per_mol": {"energy_in_a_vacuum": -48.3, "the_continuum": 29.0, "zero_point_energy": 5.1, "thermal_enthalpy": -3.6, "minus_T_times_entropy": 53.1}, "the_same_rise_by_the_structures'_B3LYP-D4_kJ_per_mol": 39.8}, "rates": [{"celsius": 25, "barrier_by_ωB97M-V_kJ_per_mol": 35.3, "log10_of_the_rate_per_second_with_1_mol_per_L_of_etchant": {"ωB97M-V": 6.6, "PBE0-D3(BJ)": 6.2, "r²SCAN-D4": 8.5, "LC-ωPBE-D3(BJ)": 5.7, "ωB97M-V in C-PCM": 6.1}, "log10_of_the_dilute_rate_constant_from_the_separate_reactants_by_ωB97M-V_L_per_mol_s": 6.6}, {"celsius": 80, "barrier_by_ωB97M-V_kJ_per_mol": 45.3, "log10_of_the_rate_per_second_with_1_mol_per_L_of_etchant": {"ωB97M-V": 6.2, "PBE0-D3(BJ)": 5.8, "r²SCAN-D4": 7.7, "LC-ωPBE-D3(BJ)": 5.4, "ωB97M-V in C-PCM": 5.7}}], "another_path": {"mechanism": "associative: the centre takes a new group, and the bond breaks afterwards", "points": ["the reactants' complex", {"point": "saddle 5", "what": "Between the two ends of its descents, Ge6–F10 forms, H16 moves from O11 to O7 and H19 moves from F10 to O11.", "unstable_mode_per_cm": "159i", "that_mode_mostly_changes": ["F10–H19", "Ge6–F10", "O11–H19"], "free_energy_at_25_C_kJ_per_mol": {"ωB97M-V": 40.3, "PBE0-D3(BJ)": 43.1, "r²SCAN-D4": 30.2, "LC-ωPBE-D3(BJ)": 45.7, "ωB97M-V in C-PCM": 39.2}, "energy_without_thermal_terms_by_ωB97M-V_kJ_per_mol": -9.0, "centre": "Ge6", "centre's_charge": 1.76, "centre's_neighbours": [{"atoms": "Ge6–O5", "group": "O(Ge), which leaves", "length_ang": 1.805, "bond_order": 0.68, "charge": -0.95, "hydrogen_bonds_accepted": 0}, {"atoms": "Ge6–O7", "group": "OH", "length_ang": 1.798, "bond_order": 0.71, "charge": -0.85, "hydrogen_bonds_accepted": 1, "angle_from_the_leaving_atom": 101}, {"atoms": "Ge6–O8", "group": "OH", "length_ang": 1.776, "bond_order": 0.78, "charge": -0.86, "hydrogen_bonds_accepted": 0, "angle_from_the_leaving_atom": 97}, {"atoms": "Ge6–O9", "group": "OH", "length_ang": 1.789, "bond_order": 0.74, "charge": -0.85, "hydrogen_bonds_accepted": 1, "angle_from_the_leaving_atom": 98}, {"atoms": "Ge6–F10", "group": "F", "length_ang": 2.248, "bond_order": 0.21, "charge": -0.58, "hydrogen_bonds_accepted": 1, "angle_from_the_leaving_atom": 178}], "other_changing_bonds": [{"atoms": "F10–H19", "length_ang": 1.195, "bond_order": 0.36}, {"atoms": "O11–H19", "length_ang": 1.16, "bond_order": 0.46}], "other_imaginary_modes_counted_as_real_per_cm": ["2i"]}, "intermediate 2", "saddle 3", "intermediate 3", "saddle 4", "the products' complex"], "barrier_at_25_C_kJ_per_mol": {"ωB97M-V": 40.3, "PBE0-D3(BJ)": 43.1, "r²SCAN-D4": 30.2, "LC-ωPBE-D3(BJ)": 45.7, "ωB97M-V in C-PCM": 39.2}}, "net_reaction": {"about": "That bond's reaction with the neutral reagent, between separate molecules in the continuum with no explicit water, each at 1 mol/L but for water, which is pure. Against eight measured equilibria, ωB97M-V's net reactions are 28 kJ/mol (109%) too favourable for the four in which HF replaces a borate's OH, and 6 (47%) off on average for the rest. Against the NBS tables (Wagman et al., J. Phys. Chem. Ref. Data 11, Suppl. 2, 1982), ωB97M-V in SMD hydrates a lone HF 14 kJ/mol (43%) too weakly, and a water 4 kJ/mol (16%) too strongly, which by itself makes the side with HF too high.", "smiles": "F + [OH][Ge]([OH])([OH])[O][Ge]([OH])([OH])[OH] >> [OH][Ge]([OH])([OH])[F] + [OH][Ge]([OH])([OH])[OH]", "free_energy_at_25_C_kJ_per_mol": {"ωB97M-V": -29.3, "PBE0-D3(BJ)": -27.7, "r²SCAN-D4": -31.4, "LC-ωPBE-D3(BJ)": -28.6, "CCSD(T)": -25.0, "ωB97M-V in C-PCM": -22.6}, "energy_without_thermal_terms_by_ωB97M-V_kJ_per_mol": -16.0}, "other_saddles_or_held_points": {"about": "These are the structures' own B3LYP-D4 energies, with no thermal terms, above the reactants' complex. None is on the paths above.", "list": [{"between": ["intermediate 3", "intermediate 1"], "is_a_saddle": true, "energy_kJ_per_mol": 43.9, "changing_bonds_ang": ["O–H 1.87"]}, {"between": ["the reactants' complex", "a side reaction's product"], "is_a_saddle": true, "energy_kJ_per_mol": 46.6, "changing_bonds_ang": ["O–H 1.75", "Ge–F 2.20", "F–H 1.25", "O–H 1.12"]}]}, "starts_in_the_search": 10311, "series": ["Ge–OGe(OH)₃, with OH or F on the centre, in which what changes is the number of F groups on the centre", "Ge(OH)₃ bound to a bridge or a halogen, in which what changes is the group that leaves", "M(OH)₃–OM(OH)₃, in which what changes is the element M", "Ge(OH)₃–OGe(OH)₃ with each etchant"], "structures_ang": {"the separate cluster": ["O -1.713 0.677 0.645", "Ge -0.489 -0.357 1.429", "O 0.066 0.239 2.997", "O -1.063 -1.975 1.843", "O 0.837 -0.387 0.258", "Ge 0.955 0.186 -1.424", "O 2.352 1.255 -1.607", "O -0.570 0.955 -1.904", "O 1.410 -1.136 -2.508", "H -2.595 0.633 1.051", "H 0.411 1.146 2.950", "H -1.401 -2.460 1.071", "H 2.268 2.072 -1.087", "H -1.192 0.974 -1.143", "H 0.725 -1.821 -2.571"], "the reactants' complex": ["O 2.189 0.507 -1.025", "Ge 0.816 1.535 -0.609", "O 0.693 1.815 1.156", "O 1.093 3.003 -1.547", "O -0.748 0.822 -1.034", "Ge -1.437 -0.796 -0.820", "O -1.885 -1.064 0.892", "O -2.818 -0.790 -1.919", "O -0.308 -2.087 -1.233", "F 1.839 -1.785 0.498", "O 0.528 -0.743 2.163", "H 2.175 -0.334 -0.515", "H 1.421 2.357 1.504", "H 0.406 3.677 -1.412", "H -2.556 -0.438 1.212", "H -3.370 -1.585 -1.835", "H 0.487 -2.078 -0.653", "H 1.243 -1.313 1.308", "H 0.635 0.226 1.986", "H -0.404 -0.928 1.883"], "saddle 1": ["O 2.421 -0.945 -2.107", "Ge 1.580 -0.046 -0.840", "O 2.033 1.668 -0.836", "O 1.983 -0.865 0.695", "O -0.174 -0.208 -0.940", "Ge -1.351 0.905 -0.169", "O -1.073 1.350 1.532", "O -2.979 0.782 -0.864", "O -0.782 2.503 -0.812", "F -1.991 -1.049 0.832", "O -0.104 -2.216 1.622", "H 2.452 -0.463 -2.951", "H 1.216 2.216 -0.834", "H 2.887 -1.217 0.752", "H -1.342 0.628 2.122", "H 0.727 -1.737 1.324", "H -0.957 2.594 -1.762", "H -3.401 -0.050 -0.594", "H -1.040 -1.644 1.234", "H -0.105 -2.207 2.595"], "intermediate 1": ["O 0.190 0.681 2.657", "Ge 1.012 1.075 1.134", "O 1.897 2.604 1.300", "O 2.319 -0.114 0.778", "O -0.046 1.064 -0.249", "Ge -1.536 0.021 -0.626", "O -0.516 -1.058 -1.709", "O -2.359 1.439 -1.360", "O -1.769 -0.432 1.111", "F -2.996 -1.074 -1.083", "O 1.816 -1.674 -1.177", "H -0.630 0.194 2.404", "H 1.322 3.345 1.550", "H 2.390 -1.438 -1.927", "H 0.803 -1.410 -1.428", "H -3.220 1.164 -1.714", "H -2.507 -1.053 1.215", "H 2.786 -0.453 1.560", "H -1.041 -1.798 -2.056", "H 2.086 -1.085 -0.380"], "saddle 2": ["O -2.113 -1.044 1.275", "Ge -1.663 0.487 0.496", "O -3.117 1.369 -0.014", "O -0.876 1.604 1.658", "O -0.533 0.272 -0.817", "Ge 0.729 -1.043 -1.168", "O 2.052 0.089 -0.493", "O -0.059 -2.238 -0.067", "O 0.431 -0.994 -2.934", "F 2.114 -2.238 -1.477", "O 1.727 1.672 1.298", "H -1.460 -1.716 0.967", "H -3.672 0.848 -0.618", "H 1.972 2.563 0.995", "H 2.921 -0.343 -0.427", "H 0.459 -3.056 -0.002", "H -0.295 -0.376 -3.118", "H -1.244 1.569 2.557", "H 1.885 0.876 0.385", "H 0.744 1.698 1.505"], "intermediate 2": ["O 1.612 -0.979 1.776", "Ge 0.585 -1.695 0.539", "O 1.444 -1.532 -1.026", "O 0.357 -3.364 1.072", "O -0.984 -0.883 0.403", "Ge -1.537 0.519 -0.560", "O 0.397 1.083 -1.017", "O -1.583 2.111 0.247", "O -1.675 0.302 -2.328", "F -3.299 0.153 -0.232", "O 1.689 1.742 1.220", "H 1.691 -0.003 1.656", "H 1.038 -2.060 -1.734", "H 1.167 2.298 1.822", "H 0.925 0.327 -1.359", "H -2.461 2.260 0.633", "H -2.564 -0.017 -2.553", "H -0.260 -3.861 0.509", "H 0.901 1.427 -0.224", "H 2.557 2.172 1.158"], "saddle 3": ["O -3.072 -0.793 0.265", "Ge -1.427 -1.041 0.891", "O -1.717 -0.773 2.622", "O -0.850 -2.687 0.548", "O -0.271 0.139 0.278", "Ge 0.939 0.017 -1.164", "O 1.904 1.363 -0.328", "O 1.341 -1.693 -0.752", "O -0.284 0.437 -2.408", "F 2.235 0.033 -2.480", "O 0.556 2.337 1.391", "H -3.130 -0.957 -0.690", "H -0.907 -0.855 3.151", "H 0.099 3.158 1.135", "H 2.536 1.825 -0.902", "H 1.964 -2.071 -1.392", "H -1.150 0.557 -1.987", "H 0.000 -2.600 0.054", "H -0.075 1.579 1.210", "H 1.307 2.026 0.560"], "intermediate 3": ["O -0.587 2.497 -0.608", "Ge -1.424 1.190 0.232", "O -1.478 1.322 1.991", "O -3.028 1.102 -0.483", "O -0.450 -0.321 -0.072", "Ge 1.473 -0.489 0.546", "O 1.434 -2.091 -0.234", "O 0.793 -0.251 2.193", "O 1.789 0.987 -0.432", "F 3.200 -0.640 1.137", "O -0.922 -1.352 -2.387", "H 0.363 2.246 -0.663", "H -0.700 0.831 2.348", "H -1.838 -1.172 -2.655", "H 2.301 -2.521 -0.153", "H 1.503 -0.149 2.848", "H 2.699 1.302 -0.302", "H -3.650 0.577 0.050", "H -0.851 -2.320 -2.371", "H -0.628 -0.745 -0.986"], "saddle 4": ["O 1.540 -0.693 1.816", "Ge 1.071 0.900 1.193", "O -0.031 1.834 2.221", "O 2.635 1.730 1.158", "O 0.316 0.794 -0.420", "Ge -1.943 -0.569 -0.380", "O -2.347 0.968 -1.147", "O -1.075 -1.804 -1.282", "O -1.548 -0.400 1.347", "F -3.545 -1.328 -0.352", "O 1.420 -0.974 -2.138", "H 0.772 -1.287 1.856", "H -0.895 1.380 2.226", "H 2.200 -1.486 -1.873", "H 0.871 0.290 -1.066", "H -0.175 -1.544 -1.591", "H -1.824 -1.169 1.873", "H 2.568 2.641 0.828", "H -1.541 1.513 -1.184", "H 1.531 -0.798 -3.085"], "the products' complex": ["O 0.991 -0.840 -2.009", "Ge 0.970 -1.959 -0.646", "O 1.690 -3.507 -1.093", "O 1.879 -1.096 0.650", "O -0.637 -2.379 -0.046", "Ge -1.103 1.530 0.345", "O -1.089 3.029 1.312", "O -1.637 -0.031 1.055", "O -0.226 1.483 -1.224", "F -2.727 1.879 -0.435", "O 0.661 1.155 1.260", "H 0.574 0.024 -1.755", "H 2.553 -3.411 -1.530", "H 1.990 -1.629 1.456", "H -1.866 3.570 1.094", "H -1.049 -1.581 0.368", "H -0.832 1.716 -1.947", "H -2.596 -0.128 0.935", "H 1.145 0.298 1.040", "H 1.309 1.875 1.170"], "saddle 5": ["O -1.860 -3.792 0.466", "Ge -1.344 -2.173 0.968", "O -2.711 -1.041 1.079", "O -0.678 -2.545 2.572", "O -0.122 -1.545 -0.137", "Ge 0.208 0.134 -0.711", "O 1.363 0.700 0.546", "O 0.888 -0.314 -2.290", "O -1.455 0.782 -0.601", "F 0.580 2.204 -1.506", "O 2.264 3.066 -0.127", "H -2.265 -3.797 -0.417", "H -2.505 -0.245 0.538", "H -0.414 -1.746 3.057", "H 1.533 -0.006 1.191", "H 2.275 2.229 0.409", "H -1.485 1.733 -0.799", "H 1.149 0.484 -2.778", "H 1.450 2.739 -0.885", "H 3.127 3.133 -0.573"]}, "run_times": ["search by a learned potential (OrbMol-v2) plus a model of solvation, 2 runs (15 to 20 atoms): 130 to 1,470 s each on 16 vCPUs (AMD EPYC).", "convergence of saddles, with the descents to their ends, by B3LYP-D4 in C-PCM water, in PySCF, 7 runs (20 atoms): 550 to 1,243 s each on 8 vCPUs (AMD EPYC, Intel Xeon).", "relaxation of the lowest candidates by B3LYP-D4 in C-PCM water, in PySCF, 6 runs (15 to 20 atoms): 339 to 524 s each on 8 vCPUs (AMD EPYC, Intel Xeon).", "vibrations by B3LYP-D4 in C-PCM water, in PySCF, 11 runs (15 to 20 atoms): 256 to 656 s each on 16 vCPUs (AMD EPYC, Intel Xeon).", "def2-TZVPD single points in PySCF, in four functionals in SMD water, and in ωB97M-V also in C-PCM and a vacuum, 17 runs (2 to 20 atoms): 11 to 908 s each on 4 vCPUs (AMD EPYC, Intel Xeon).", "search by a learned potential (OrbMol-v2) plus a model of solvation, 4 runs (2 to 9 atoms): 11 to 243 s each on 4 vCPUs (AMD EPYC, Intel Xeon).", "relaxation of the lowest candidates by B3LYP-D4 in C-PCM water, in PySCF, 4 runs (2 to 9 atoms): 12 to 87 s each on 4 vCPUs (AMD EPYC, Intel Xeon).", "vibrations by B3LYP-D4 in C-PCM water, in PySCF, 4 runs (2 to 9 atoms): 7 to 126 s each on 4 vCPUs (AMD EPYC)."]}